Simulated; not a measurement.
{"formula": "BiMnSbO6", "space_group": "P4_2nm", "property": "Bader charges", "method": {"name": "r²SCAN+U (U = 1.7 eV on Mn), with Bader's analysis of the density", "program": "our DFT code", "known_error": "In our tests on over 100 crystals, our DFT code's and VASP's mean charges of an element differed by 0.01 e in the median, and by about 0.3 e at most, in perchlorates, where our DFT code's match a calculation with all the electrons."}, "notes": ["A Bader charge is not an oxidation state: in a salt it's usually smaller, and in an alloy it also counts how the atoms share the space.", "Our own script averages the atoms' charges, and gives any maximum of the density on a bond between two like atoms of a non-metal or metalloid to those atoms.", "Electrons between the atoms, as in an electride, count as an atom's unless the density has a maximum there.", "The values leave out spin–orbit coupling.", "The remaining notes are on the crystal's structure and ground state.", "r²SCAN+U can choose the wrong magnetic order, or give one to a crystal that really has none."], "caution": "The crystal's structure or ground state is in some doubt; see the notes after the results.", "structure": {"cell": {"a": 4.773, "c": 9.79}, "sites": [["Bi", "2a", 0, 0, 0], ["Mn", "2a", 0, 0, 0.3298], ["Sb", "2a", 0, 0, 0.6659], ["O", "4c", 0.1844, 0.1844, 0.5053], ["O", "4c", 0.197, 0.197, 0.8219], ["O", "4c", 0.2056, 0.2056, 0.1691]], "relaxed_in": "r²SCAN+U (U = 1.7 eV on Mn)", "starting_structure": "a calculated one from the Alexandria database"}, "values": {"mean_charges_e": {"Bi": 2.46, "Mn": 1.76, "Sb": 3.03, "O": -1.21}, "mean_basin_volumes_Å3": {"Bi": 13.8, "Mn": 8.8, "Sb": 9.4, "O": 13.3}}, "ground_state": {"method": "r²SCAN+U", "program": "our DFT code", "energy_above_hull_meV_per_atom": 158, "magnetic_order": "antiferromagnetic", "kind_of_order_is_decided_in_this_method": false}, "notes_on_the_results": {"notes": ["The remaining notes are on the crystal's structure and ground state.", "The crystal lies 158 meV per atom above another structure of this formula, one built by analogy with a form of BiMnTeO₆, in space group P-31c.", "The crystal comes out as a metal with its U, which suits insulators: a U favours moments, and an order of charges or orbitals that would open a gap can be missed."]}, "run_times": {"this_property": ["Our DFT code, r²SCAN+U single point with Bader charges (36 atoms, 256 k-points, spin-polarised): 90 s on 16 vCPUs (AMD EPYC)."]}}